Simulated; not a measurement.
{"material": "amorphous Ti₉₀Zn₁₀ oxide", "family": "optical oxide films and glasses", "design": {"base": "Ti", "second": "Zn", "second_percent": 10, "third": null, "third_percent": 0, "fourth": null, "fourth_percent": 0}, "nominal_atomic_percent": {"O": 65.52, "Ti": 31.03, "Zn": 3.45}, "method": "One cell of this glass, which learned potentials quenched from the melt and DFT then relaxed. One cell's values scatter about the glass's. Springs kept the hot anions from pairing. So fast a quench leaves more disorder than a real glass has, and the composition may really crystallise or unmix. VASP then calculated the cells in r²SCAN+rVV10 at one k-point, without spin. A cell counts as relaxed if no force is over 0.15 eV/Å. A learned potential proposes how the ions follow a strain or a field, and directions in which it slides are pinned. That can leave one cell's modulus a fifth too high. The moduli are Voigt's averages, an upper bound. Neighbours are counted within 1.32 times the cation's usual distance to its three nearest anions, and their means are over the cations. The mean bond length averages each kind of bond's median. The formation energy is from the elements' crystals and molecules, whose runs had their own cutoff and k-meshes, with no correction. The electrons' responses are plain r²SCAN's. The spectrum is of independent electrons on a finer mesh, with the empty bands raised by HSE06's shift. Tauc's line is fitted where α is 30,000 to 200,000 per cm, and no gap is given where it ends well below the cells' lowest transitions. The index is at 633 nm, from ε∞ in a finite field, with that spectrum's dispersion.", "check_against_measurements": {"summary": "Against measurements on dense films and bulk glasses of oxides and oxynitrides, this method's mean error, and its root-mean-square error in a change, were: density 1% low and 5% (45 cases); Young's modulus 18% low and 21% (29 cases); index 1% high and 3% (34 cases); dielectric constant κ 3% low and 37% (76 cases); Tauc gap 13% low and 23% (31 cases, and 1 with no value). Over amorphous materials of all sorts, they were 1% high and 2% for 50 bond lengths, and 1% high and 13% for 53 coordination numbers. No formation energy or thermal conductivity was compared.", "properties": {"density": {"bar": "met", "least_change_taken_as_resolved": "12%"}, "Young's modulus": {"bar": "missed, with an error in a change of 21% (23% among films), against a bar of 11% and 64% for predicting no change", "least_change_taken_as_resolved": "26%"}, "refractive index": {"bar": "missed, with an error in a change of 4.1% among films, against a bar of 3.5% and 19% for predicting no change", "least_change_taken_as_resolved": "7%"}, "dielectric constant κ": {"bar": "missed, with an error in a change of 37% (45% among films), against a bar of 15% and 90% for predicting no change", "least_change_taken_as_resolved": "57%"}, "Tauc gap": {"bar": "missed, with an error in a change of 23%, against a bar of 9% and 39% for predicting no change", "least_change_taken_as_resolved": "26%"}, "mean bond length": {"bar": "missed, with an error in a change of 2.7% among films, against a bar of 2% and 22% for predicting no change", "least_change_taken_as_resolved": "4%"}, "mean coordination number": {"bar": "missed, with an error in a change of 13% (15% among films), against a bar of 10% and 69% for predicting no change", "least_change_taken_as_resolved": "17%"}}}, "atoms_in_the_cell": {"O": 65, "Ti": 31, "Zn": 3}, "density_g_per_cm3": 3.986, "youngs_modulus_gpa": 102.388, "mean_coordination": 5.529, "mean_bond_length_angstrom": 1.945, "formation_energy_ev_per_atom": -3.189, "static_dielectric_constant": 26.277, "refractive_index": 2.382, "tauc_gap_ev": 4.146, "bulk_modulus_gpa": 98.882, "shear_modulus_gpa": 38.566, "electronic_dielectric_constant": 5.336, "hse06_gap_between_levels_at_gamma_ev": 4.034, "failures": [], "structure_from_the_learned_potential": {"cubic_cell_side_angstrom": 10.408, "positions_angstrom": {"O": [[0.699, 4.784, 5.85], [9.888, 2.488, 9.377], [2.095, 7.581, 4.415], [9.082, 0.756, 2.261], [7.968, 0.944, 10.17], [6.085, 4.286, 5.447], [2.979, 6.359, 1.429], [10.152, 8.238, 2.48], [7.942, 3.581, 7.625], [6.813, 9.893, 5.732], [4.688, 7.499, 3.832], [6.641, 1.151, 2.471], [10.01, 10.107, 4.874], [1.974, 9.92, 3.63], [1.035, 7.732, 0.233], [6.027, 9.486, 0.815], [5.781, 2.377, 8.288], [5.396, 5.308, 7.913], [3.874, 1.513, 1.07], [5.901, 6.073, 2.319], [7.997, 0.848, 7.72], [1.596, 0.461, 6.748], [4.316, 4.237, 1.54], [7.716, 6.616, 7.589], [9.704, 5.726, 0.859], [1.654, 2.203, 3.423], [9.904, 5.215, 8.452], [7.918, 4.089, 10.14], [7.642, 7.155, 0.602], [3.1, 9.244, 1.137], [8.71, 4.945, 5.86], [0.905, 7.334, 7.17], [4.678, 0.144, 8.516], [5.219, 7.914, 7.194], [2.735, 5.764, 9.24], [8.852, 8.95, 7.037], [10.117, 7.129, 4.971], [3.09, 5.9, 6.755], [4.789, 2.34, 3.545], [7.842, 1.524, 4.658], [0.788, 5.187, 3.26], [1.373, 3.968, 0.775], [4.733, 7.205, 9.929], [1.133, 0.745, 1.063], [9.524, 3.452, 3.797], [9.638, 2.894, 1.402], [10.374, 0.144, 9.092], [8.252, 6.098, 3.241], [9.48, 7.919, 9.216], [3.436, 3.203, 6.495], [3.62, 9.47, 6.035], [5.223, 1.574, 5.696], [6.894, 7.06, 5.321], [2.86, 8.454, 8.652], [6.95, 8.939, 8.722], [1.217, 3.388, 7.911], [3.576, 3.447, 9.362], [7.318, 8.944, 3.146], [9.959, 1.994, 6.486], [3.699, 4.779, 4.119], [7.057, 3.578, 2.317], [8.932, 9.431, 0.516], [5.954, 2.349, 0.143], [4.56, 10.157, 3.497], [2.504, 1.105, 8.957]], "Ti": [[4.397, 1.755, 9.556], [3.52, 8.916, 4.37], [0.888, 1.474, 8.142], [0.424, 8.606, 4.029], [3.078, 9.992, 7.753], [8.675, 0.473, 5.928], [5.898, 0.721, 4.276], [9.832, 1.111, 0.473], [7.526, 10.051, 1.717], [6.969, 4.968, 6.879], [7.387, 2.483, 9.183], [9.82, 3.845, 6.965], [9.717, 7.588, 0.768], [8.653, 9.784, 8.898], [6.717, 7.265, 3.561], [2.633, 0.401, 1.939], [4.272, 6.711, 8.091], [4.156, 5.924, 2.824], [9.747, 4.278, 10.147], [9.585, 7.043, 7.728], [8.315, 2.343, 2.93], [6.973, 8.231, 6.749], [2.816, 4.223, 7.786], [0.704, 3.505, 2.611], [1.546, 6.404, 5.802], [4.58, 3.408, 5.075], [2.775, 7.816, 0.087], [9.6, 5.427, 4.239], [2.938, 4.71, 0.342], [6.315, 8.064, 10.21], [5.403, 2.747, 1.849]], "Zn": [[7.555, 5.295, 1.406], [6.008, 0.714, 7.224], [1.198, 1.062, 4.919]]}}, "structure_relaxed_by_dft": {"cubic_cell_side_angstrom": 10.426, "positions_angstrom": {"O": [[0.686, 4.798, 5.854], [9.962, 2.494, 9.427], [2.077, 7.628, 4.452], [9.089, 0.751, 2.275], [8.02, 0.944, 10.195], [6.113, 4.272, 5.461], [3.01, 6.354, 1.415], [10.158, 8.227, 2.485], [7.963, 3.563, 7.623], [6.817, 9.908, 5.76], [4.674, 7.526, 3.793], [6.655, 1.156, 2.47], [10.026, 10.133, 4.888], [1.979, 9.948, 3.61], [1.022, 7.691, 0.23], [6.046, 9.514, 0.802], [5.782, 2.381, 8.291], [5.435, 5.316, 7.936], [3.909, 1.48, 1.053], [5.911, 6.058, 2.334], [8.002, 0.838, 7.748], [1.604, 0.461, 6.757], [4.316, 4.216, 1.552], [7.729, 6.64, 7.589], [9.689, 5.718, 0.872], [1.609, 2.301, 3.515], [9.91, 5.183, 8.472], [7.932, 4.075, 10.138], [7.636, 7.176, 0.625], [3.114, 9.206, 1.1], [8.73, 5.003, 5.901], [0.915, 7.283, 7.219], [4.687, 0.131, 8.528], [5.206, 7.934, 7.21], [2.763, 5.782, 9.265], [8.878, 8.95, 7.051], [10.125, 7.169, 4.999], [3.089, 5.884, 6.776], [4.824, 2.357, 3.546], [7.854, 1.528, 4.664], [0.766, 5.252, 3.284], [1.378, 3.992, 0.803], [4.739, 7.227, 9.923], [1.165, 0.753, 1.1], [9.502, 3.511, 3.807], [9.656, 2.889, 1.43], [10.393, 0.143, 9.11], [8.257, 6.135, 3.238], [9.464, 7.929, 9.241], [3.468, 3.201, 6.522], [3.627, 9.496, 6.026], [5.222, 1.567, 5.694], [6.86, 7.086, 5.32], [2.845, 8.477, 8.66], [6.978, 8.949, 8.733], [1.227, 3.375, 7.9], [3.585, 3.45, 9.387], [7.296, 8.98, 3.165], [9.966, 1.99, 6.518], [3.716, 4.794, 4.146], [7.071, 3.589, 2.289], [8.961, 9.446, 0.534], [5.976, 2.323, 0.124], [4.538, 10.201, 3.475], [2.518, 1.108, 8.958]], "Ti": [[4.405, 1.744, 9.55], [3.518, 8.938, 4.365], [0.891, 1.476, 8.152], [0.408, 8.628, 4.035], [3.085, 10.006, 7.756], [8.714, 0.526, 5.945], [5.902, 0.726, 4.266], [9.895, 1.111, 0.512], [7.543, 10.064, 1.723], [7.007, 4.968, 6.883], [7.403, 2.471, 9.192], [9.838, 3.882, 7.004], [9.713, 7.586, 0.765], [8.676, 9.811, 8.96], [6.725, 7.274, 3.557], [2.711, 0.322, 1.911], [4.294, 6.69, 8.096], [4.168, 5.928, 2.831], [9.767, 4.287, 10.151], [9.57, 7.174, 7.678], [8.335, 2.368, 2.917], [6.947, 8.255, 6.759], [2.823, 4.215, 7.804], [0.69, 3.553, 2.64], [1.547, 6.401, 5.811], [4.595, 3.411, 5.086], [2.757, 7.772, 0.034], [9.595, 5.457, 4.253], [2.951, 4.699, 0.352], [6.316, 8.086, 10.217], [5.425, 2.735, 1.832]], "Zn": [[7.554, 5.301, 1.378], [6.02, 0.713, 7.227], [1.212, 1.063, 4.925]]}}, "run_times": ["melt and quench on the learned potential PET-MAD-S 1.6 (with VASP's single points, to correct its pressure), 6 runs (99 to 101 atoms): 4,748 to 8,318 s each on 4 vCPUs (AMD EPYC, Intel Xeon).", "r²SCAN+rVV10 relaxation in VASP, 6 runs (99 to 101 atoms): 800 to 12,471 s each on 16 vCPUs (AMD EPYC, Intel Xeon).", "r²SCAN response to a field in VASP, 4 runs (99 to 101 atoms): 2,004 to 3,606 s each on 16 vCPUs (AMD EPYC).", "r²SCAN+rVV10 force constants in VASP, 4 runs (99 to 101 atoms): 1,151 to 6,440 s each on 16 vCPUs (AMD EPYC, Intel Xeon).", "r²SCAN+rVV10 elastic constants in VASP, 6 runs (99 to 101 atoms): 4,245 to 6,514 s each on 16 vCPUs (AMD EPYC).", "HSE06 levels in VASP, 4 runs (99 to 101 atoms): 277 to 490 s each on 16 vCPUs (AMD EPYC).", "r²SCAN optical spectrum in VASP, 4 runs (99 to 101 atoms): 403 to 1,408 s each on 16 vCPUs (AMD EPYC, Intel Xeon)."]}